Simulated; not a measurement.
{"material": "amorphous Zn₆₂In₂₀Ga₁₃Sn₅ oxide", "nominal_atomic_percent": {"Ga": 5.87, "In": 9.03, "O": 54.85, "Sn": 2.26, "Zn": 27.99}, "how_its_cells_were_made": "The learned potential PET-MAD-S 1.6 cooled 6 melts of about 101 atoms (starting temperature 2700 to 3400 K) at 60 to 75 K/ps, with its pressure corrected to DFT's, to 45% of their starting temperature, and then to 300 K in a few ps. VASP, in r²SCAN+rVV10 without spin, then relaxed each glass's atoms and volume at 0 K. Springs kept the hot anions from pairing. So fast a quench leaves more disorder than a real glass has, and the composition may really crystallise or unmix.", "cell": "Number 6 of 6. One cell's values scatter about the glass's.", "atoms_in_the_cell": {"Ga": 5, "In": 9, "O": 55, "Sn": 3, "Zn": 28}, "structure": {"method": "A learned potential's quench, last relaxed in r²SCAN+rVV10 by our DFT code.", "cubic_cell_side_angstrom": 10.754, "positions_angstrom": {"Ga": [[10.11, 10.2, 6.89], [2.89, 6.79, 4.57], [6.37, 1.09, 10.6], [8.01, 6.15, 1.7], [5.6, 8.61, 5.02]], "In": [[1.97, 1.5, 1.91], [6.21, 9.62, 8.43], [10.13, 4.05, 7.42], [3.13, 4.28, 7.16], [5.0, 2.66, 2.01], [6.39, 4.24, 7.64], [6.25, 5.59, 4.22], [1.63, 3.77, 4.25], [0.77, 8.85, 9.93]], "O": [[10.06, 10.15, 10.59], [1.12, 4.34, 0.47], [4.97, 2.95, 6.86], [5.06, 0.62, 9.38], [2.68, 2.37, 5.41], [5.82, 3.36, 3.91], [6.54, 1.16, 1.74], [3.07, 3.42, 2.49], [10.64, 8.81, 7.92], [8.84, 9.7, 5.66], [7.26, 7.79, 4.63], [9.0, 4.85, 0.84], [7.07, 5.06, 9.42], [1.22, 5.17, 7.16], [10.55, 3.49, 5.46], [5.07, 8.05, 9.38], [7.86, 1.86, 9.72], [8.11, 3.31, 6.86], [2.11, 7.65, 8.5], [0.5, 2.29, 3.11], [5.76, 10.31, 4.39], [1.29, 1.31, 10.57], [5.82, 3.23, 0.2], [2.0, 7.97, 5.73], [8.15, 4.77, 3.94], [2.4, 2.67, 8.23], [9.74, 0.83, 8.02], [4.53, 5.29, 8.35], [6.23, 5.92, 2.15], [3.83, 1.05, 1.06], [5.08, 8.82, 1.75], [0.18, 8.77, 3.49], [3.06, 10.75, 7.75], [7.42, 7.92, 8.0], [6.59, 0.46, 7.1], [8.47, 1.43, 4.33], [4.97, 8.63, 6.75], [7.04, 10.03, 10.4], [0.51, 5.12, 3.08], [9.42, 2.11, 1.1], [7.86, 7.45, 0.32], [2.54, 6.85, 2.75], [2.66, 9.33, 10.67], [6.47, 5.84, 6.31], [9.91, 6.02, 8.53], [3.87, 6.03, 0.45], [3.14, 5.06, 5.15], [10.28, 3.22, 9.29], [2.49, 10.58, 3.12], [0.35, 7.25, 0.38], [9.87, 6.86, 5.76], [9.22, 6.97, 2.8], [4.69, 7.2, 4.25], [0.63, 0.26, 5.78], [8.24, 9.83, 2.51]], "Sn": [[9.97, 1.34, 10.06], [0.58, 7.04, 7.21], [9.03, 8.6, 3.94]], "Zn": [[1.93, 1.31, 6.87], [7.96, 1.6, 7.79], [8.61, 9.24, 0.63], [8.47, 1.11, 2.39], [4.52, 6.98, 2.12], [5.18, 4.97, 10.28], [1.53, 3.17, 9.8], [3.43, 9.81, 1.66], [10.55, 5.54, 10.4], [6.21, 10.16, 2.53], [0.54, 7.19, 2.32], [1.48, 9.75, 4.45], [8.2, 6.69, 9.28], [4.43, 2.76, 4.96], [3.07, 8.9, 7.25], [7.32, 0.21, 5.32], [7.87, 3.16, 4.83], [8.05, 7.16, 6.39], [10.41, 3.71, 1.82], [4.65, 1.22, 7.58], [3.33, 7.48, 10.04], [3.13, 0.41, 9.9], [7.83, 3.63, 10.65], [6.1, 8.3, 0.21], [9.85, 5.48, 4.34], [5.44, 6.95, 7.75], [2.46, 5.14, 1.59], [10.39, 1.64, 4.74]]}}, "density": {"method": "The volume that VASP's r²SCAN+rVV10 gave after the learned potential's quench.", "known_error": "It was 4% from the measured density (root mean square) in 45 oxide glasses and dense films.", "g_per_cm3": 5.94}, "thermal_conductivity": {"method": "Calculated by the harmonic theory of Allen and Feldman, in r²SCAN+rVV10 without spin, by our plane-wave PAW DFT code. That relaxed the cell's atoms again at its volume, to 0.003 eV/Å, and found its force constants by perturbation theory, at 500 eV and Γ. They were interpolated to 4×4×4 wavevectors, with the long-ranged forces of the Born charges. A mode's diffusivity sums its couplings to the others by the heat flux, and we gave that sum's delta function a Gaussian's standard deviation of 0.94 meV, which is four spacings of the lower half of the modes. The modes have Bose–Einstein statistics, and the structure is frozen at every temperature. Anharmonicity, the long free paths of sound waves, any electrons' heat and a film's interfaces are left out.", "known_error": "It usually reads low, and it failed its check on films. For about 55 bulk oxide glasses at room temperature, it gave a median 0.8 of the measured value, and 0.65 to 1.1 for eight in ten. About a quarter of those were measured as diffusivities, which we multiplied by our own heat capacities. For 19 oxide and nitride films the median was 0.8 too, but that range was 0.5 to 1.6, and it predicted the changes between one laboratory's films no better than assuming none. In–Zn and In–Ga–Zn oxides read 0.45 to 0.75, and no oxide of Hf or Zr could be checked. Other temperatures are nearly unchecked, and the cold values can be much lower still, as Si₃N₄'s was at 100 K.", "at_300_k_w_per_m_k": 0.766, "along_x_y_and_z_at_300_k_w_per_m_k": [0.738, 0.751, 0.809], "by_temperature_w_per_m_k": {"100 K": 0.453, "150 K": 0.582, "200 K": 0.668, "250 K": 0.726, "300 K": 0.766, "400 K": 0.814, "500 K": 0.839, "600 K": 0.854}}, "dielectric_response": {"method": "Perturbation theory in r²SCAN+rVV10 by our DFT code, on a shifted 2×2×2 mesh, with the ions' part from the harmonic modes at Γ. One soft mode can dominate that part in a cell.", "known_error": "These weren't themselves checked against measurements. In 356 oxide cells both constants were a median 2% above those of a method in VASP, whose static constant erred by about 25% against measured oxides. That one was 1.6 to 1.8 times too high for five of nine films with much La or Zr, and only 0.4 to 0.6 of the four highest measured constants, those of Nb₂O₅, SrTa₂O₆, LaLuO₃ and a bismuth borate.", "electronic_dielectric_constant": 4.25, "static_dielectric_constant": 14.8, "mean_born_charges_e": {"Ga": 2.91, "In": 3.14, "O": -2.07, "Sn": 4.0, "Zn": 2.12}}, "run_times": ["r²SCAN+rVV10 relaxation, perturbation theory with a field and Allen–Feldman sums in our DFT code (100 atoms): 430 s on 16 vCPUs (AMD EPYC)."]}